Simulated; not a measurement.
{"formula": "MnCo2Zn", "space_group": "Imm2", "property": "plasma frequency and Fermi velocity", "method": {"name": "r²SCAN", "program": "The DFT code and BoltzTraP2 26.3.1", "known_error": "In our tests on 28 metals, its plasma frequencies missed the measured ones by 13% in the median and were mostly too high, most of all in the magnets Fe and FeSn, at 1.7 and 2.6 times the measured."}, "notes": ["BoltzTraP2 interpolated the bands from 638 irreducible k-points. The sums over the Fermi surface are at 300 K, without spin–orbit coupling. The plasma frequency is Drude's, unscreened. All electrons are taken to have one mean free path λ, which isn't calculated. Correlations that make electrons heavier are left out.", "These are the figures of the magnetic order that is given, and can change much with that order.", "The remaining notes are on the crystal's structure and ground state.", "r²SCAN puts the magnetic metals Cr, Fe and Co too low in energy beside many of their compounds, so one that has been made can seem unstable, most of all where that element is among its competing phases.", "r²SCAN can give a metal moments that are too large, or that the real one lacks, and can choose the wrong order."], "structure": {"cell": {"a": 3.017, "b": 4.065, "c": 7.985}, "sites": [["Mn", "2a", 0, 0, 0], ["Co", "2a", 0, 0, 0.4817], ["Co", "2b", 0, 0.5, 0.7535], ["Zn", "2b", 0, 0.5, 0.2315]], "relaxed_in": "r²SCAN", "starting_structure": "a calculated one from the Alexandria database"}, "values": {"plasma_frequency_eV": 5.59, "rms_fermi_velocity_1e5_m_per_s": 5.92, "resistivity_times_mean_free_path_1e-16_ohm_m2": 12.4, "lowest_plasma_frequency_eV": 5.29, "highest_plasma_frequency_eV": 5.9, "resistivity_times_mean_free_path_along_best_axis_1e-16_ohm_m2": 11.6, "resistivity_times_mean_free_path_along_worst_axis_1e-16_ohm_m2": 12.9, "spin_polarisation_of_current_percent": 90}, "ground_state": {"method": "r²SCAN", "program": "dft", "energy_above_hull_meV_per_atom": 41, "magnetic_order": "ferromagnetic"}, "notes_on_the_results": {"notes": ["The plasma frequency is 5.90 eV along c, 5.55 along b and 5.29 along a, with a root mean square of 5.59.", "The resistivity times λ is 11.6 × 10⁻¹⁶ Ω m² along b, 12.9 along a and 12.9 along c, with a harmonic mean of 12.4.", "The mean plasma frequency is 5.45 eV for the majority spin and 1.22 eV for the minority spin, which add in squares. In these sums the two spins have 0.16 and 0.26 states per eV and atom, with root-mean-square velocities of 9.39 and 1.64 × 10⁵ m/s. With one relaxation time, the current's spin polarisation is 90%, in favour of the majority spin."]}, "run_times": {"this_property": ["r²SCAN single point with band energies, 3 runs (4 atoms, 4,320 k-points, spin-polarised): from 30 s (bands at 320 k-points) to 43 s (bands at 249 k-points) on 16 vCPUs (Intel Xeon), summing to 1.8 min.", "BoltzTraP2, band interpolation and Boltzmann transport, 2 runs (4 atoms): 13 s (5 bands, 249 irreducible k-points) and 15 s (6 bands, 638 irreducible k-points) on 4 vCPUs (AMD EPYC).", "Together these used 30 vCPU-minutes."]}}